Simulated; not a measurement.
{"formula": "TlAg(BF4)2", "space_group": "R-3", "property": "refractive index and optical absorption", "method": {"name": "r²SCAN by independent particles, moved to HSE06's gap, without excitons, local fields, phonons or spin–orbit coupling", "program": "dft", "known_error": "In our tests on 54 crystals with direct gaps over 1.2 eV, it missed the refractive index measured below the gap by 3% on average, while Abbe numbers were about a quarter too high, and absorption near the edge was often only half the measured."}, "notes": ["If p, d or f levels of Tl form a band edge, spin–orbit coupling mixes them, which can brighten a weak or forbidden transition, though not one that parity forbids, and can shrink the spread between polarisations.", "The onsets share the error of HSE06's gap. In our tests on ten halides of Tl or Pb, HSE06 without spin–orbit coupling missed the measured gap by 0.3 eV on average, either way.", "In our tests on five halides of Tl or Pb, HSE06's gap with the coupling was 0.4 to 1.0 eV narrower than the measured one.", "Coordinates of k are in the reciprocal axes of the conventional cell.", "The remaining notes are on the crystal's structure and ground state.", "r²SCAN puts Cu's and Ag's filled d levels too high, so such a compound's gap is typically 1 to 2 eV too narrow, and can close.", "With spin–orbit coupling a gap in r²SCAN is usually too narrow, so it needn't be nearer the real one than the gap without."], "caution": "Some of these results are doubtful; see the notes after them.", "values": {"refractive_index_at_long_wavelengths": 1.49, "electronic_permittivity": 2.21, "refractive_index_at_589_nm": 1.5, "birefringence_at_long_wavelengths": 0.001, "birefringence_at_589_nm": 0.001, "abbe_number": 70, "onset_of_direct_absorption_at_1_per_μm_eV": 6.68, "onset_above_band_gap_eV": 0.85, "onset_of_direct_absorption_at_10_per_μm_eV": 7.81, "direct_absorption_at_589_nm_per_μm": 0, "efficiency_of_an_ideal_solar_cell_0.5_μm_thick_by_direct_absorption_percent": 0.0}, "structure": {"cell": {"a": 5.096, "c": 23.097}, "sites": [["Tl", "3a", 0, 0, 0], ["Ag", "3b", 0, 0, 0.5], ["B", "6c", 0, 0, 0.2486], ["F", "6c", 0, 0, 0.3096], ["F", "18f", 0.0345, 0.2757, 0.7711]], "relaxed_in": "r²SCAN", "starting_structure": "a calculated one from the Alexandria database"}, "ground_state": {"method": "r²SCAN", "program": "dft", "energy_above_hull_meV_per_atom": 13, "magnetic_order": "none"}, "notes_on_the_results": {"notes": ["Every transition is moved up by 1.62 eV, which makes the least direct gap 5.89 eV, as in HSE06. The band gap in HSE06 is 5.83 eV, and without phonons nothing is absorbed between the two.", "The transition across r²SCAN's least direct gap, at the zone-boundary point k = (0, 0, 1.5), is forbidden or nearly so: its Kane energy 2|p|²/m is under 0.01 eV. The first transition at that point whose mean Kane energy is 1 eV or more lies 1.74 eV higher.", "Direct absorption that is under 1 per μm, but can still matter in a thick piece, begins at the least direct gap of 5.89 eV.", "Some polarisation reaches 1 per μm at 6.51 eV, and at 6.78 eV all of them do, a spread of 0.26 eV. By axis, it is first reached at 6.78 eV across c and 6.51 eV along c.", "Up to 13 eV, the mean ε₂, smoothed by 0.1 eV, has peaks of 1.8 at 8.2 eV, 3.1 at 9.6 eV, 1.7 at 11.4 eV and 1.3 at 12.2 eV.", "Spin–orbit coupling, which is left out, narrows the least direct gap by 0.19 eV, and may move the onsets by as much."]}, "run_times": {"this_property": ["HSE06 single point (12 atoms, 32 k-points): 15 s on 16 vCPUs (Intel Xeon).", "r²SCAN single point with independent-particle optics (12 atoms, 108 k-points, 85 bands, k·p interpolation between the k-points): 23 s on 4 vCPUs (AMD EPYC).", "r²SCAN single point with independent-particle optics (12 atoms, 108 k-points, 1 k-point for the optics, 22 empty bands): 8 s on 4 vCPUs (AMD EPYC).", "Together these used 6.1 vCPU-minutes."]}}